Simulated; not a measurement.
{"material": "amorphous Si₂N₂O", "defect": "Gd in place of Si", "method": "These results are calculated by density functional theory, in the hybrid HSE06 unless a key names another functional. The film is modelled by 6 periodic cells, with no surface, which were chosen from 32 for a low energy, a wide gap and few dangling bonds. First the learned potential PET-MAD-S 1.6 quenched 1 from the melt at about 60 K/ps, with springs to keep hot anions from pairing; learned NEP potentials quenched 5 from the melt at about 4 K/ps and a chosen density, with springs against gas molecules, and the learned PET-MAD-S 1.6 annealed those. r²SCAN then aged each by keeping whichever of over 100 local disturbances lowered it, and r²SCAN+rVV10 relaxed it to zero stress. Plain r²SCAN then relaxed its atoms once more. Each site is a random Si atom of a cell. The film only relaxes about the defect, and isn't melted or annealed with it, so an impurity that was there during growth may be bonded otherwise. Our plane-wave PAW DFT code relaxed each charge at fixed volume and spin, first in r²SCAN (500 eV) from distorted starts and from the neighbouring charges' structures, and then in HSE06 (450 eV) from the best of those, at the k-point (¼, ¼, ¼), with Γ too for the band edges. Spin–orbit coupling and zero-point motion are left out. Charged cells have Kumagai and Oba's correction, and vertical levels that of Gake et al., both in our own code, with the film's dielectric constants from perturbation theory in r²SCAN, at Γ in one to three of its cells.", "known_error": "In our tests, mostly on vacancies, H and main-group guests in oxides and nitrides, a site's thermodynamic level in HSE06 moved by 0.05 eV in VASP at the same structures (root mean square), by 0.2 in a cell four times as large, and by 0.2 with 60% more starts, which moved a mean of six sites by 0.1. Most hardly moved, and a few by 1 eV or more. Those starts moved HSE06's vertical levels by 0.4 eV, and formation energies in both HSE06 and r²SCAN by 0.2, apart from two sites in Si₃N₄. Where we compared them, HSE06's gaps of such cells lay from about 1.5 eV under measured ones (SiO₂ and AlN) to about 1 over (Nb₂O₅), so whether a level near an edge is in a real film's gap isn't settled.", "check_against_measurements": "We found no measured level of an identified defect in an amorphous nitride. In HSE06, eleven vertical levels in amorphous oxides were 0.9 eV from measured absorption, photoemission and detrapping energies (root mean square), which misses our bar of 0.6, though an absorption also has the attraction that these leave out. The error in a change was 1.2 eV, against 2.1 for predicting none. HSE06's thermodynamic levels in two silicate glasses failed against redox potentials in melts: under 80% of pairs were in order, and changes were worse than predicting none. A melt compensates each charge and these cells don't, and the errors follow the defect's charge, by about 1 eV for each unit.", "warnings": ["Where a relaxed state has an unpaired hole on the film's anions, its spin was only tried parallel to the 4f shell's."], "definitions": "A level is the Fermi level at which two relaxed charges are equal in energy, whatever barrier lies between them. A vertical level keeps the atoms of its first charge, and has no attraction between electron and hole. Each method's edges are its own highest filled and lowest empty levels of the same cell with nothing added. They can be tail states, and they and the film's own traps can lie on the miscoordinated atoms that a fast quench leaves. U is the level at which a charge gains an electron less that at which it loses one. It is given only at sites where every carrier is on or beside the defect, and the spin on the Gd changes in both steps with no bond between anions made or broken, so its mean needn't be the difference of the mean levels. A carrier counts as spread if under about half of it lies in a sphere of 15 atoms' volume. So small a cell can't hold a shallow, hydrogen-like state. A state with no unpaired electron is spin-restricted. Each method has its own state of each charge, which is the lowest that it found, except that one with a spread carrier has to be 0.7 eV lower to count, and one with a carrier trapped elsewhere 0.5 eV. Charges that weren't tried can be lower, as the film itself can trap further carriers. A bond is any contact within 0.45 Å of the covalent radii's sum that no third atom bridges at over 80°. Formation energies have the Fermi level at the method's own valence edge, and exchange atoms with hcp Gd and Si. They leave out what the glass itself gained, where undoing the defect shows a gain. If the Gd held all the change, its formal valence would be the charge plus 4. An atom's spin or share is that in its Voronoi cell.", "charges_tried": ["0", "−1"], "site": "2 of 6", "place_angstrom": [3.3, 4.08, 7.65], "bonds_of_the_Si_that_was_there_in_r2scan": "O at 1.62, N at 1.67, N at 1.71, N at 1.80 Å", "the_host_cells_atoms_by_number_of_bonds_in_r2scan": {"N": {"3": 44}, "O": {"2": 21, "3": 1}, "Si": {"4": 43, "5": 1}}, "structure_before_relaxing_made_from_the_r2scan_host": {"lattice_angstrom": [[11.263, -0.016, 0.034], [-0.017, 10.903, 0.056], [0.034, 0.056, 10.665]], "positions_angstrom": {"N1": [6.02, 0.72, 3.54], "N2": [8.65, 7.94, 7.77], "N3": [4.71, 7.51, 4.01], "N4": [7.74, 3.04, 8.18], "N5": [6.32, 3.41, 5.76], "N6": [2.37, 7.29, 5.45], "N7": [6.5, 10.7, 0.97], "N8": [9.62, 5.68, 1.91], "N9": [10.69, 3.6, 8.2], "N10": [6.73, 6.62, 5.93], "N11": [1.25, 10.53, 1.09], "N12": [2.36, 8.03, 0.31], "N13": [1.79, 3.39, 8.07], "N14": [4.74, 6.95, 9.86], "N15": [2.64, 7.97, 8.29], "N16": [6.69, 5.69, 8.48], "N17": [4.61, 8.49, 6.54], "N18": [7.08, 6.24, 0.83], "N19": [3.99, 10.61, 2.2], "N20": [11.16, 1.14, 9.6], "N21": [6.16, 3.87, 10.51], "N22": [10.05, 3.63, 3.53], "N23": [0.13, 8.1, 6.72], "N24": [7.45, 0.67, 6.04], "N25": [9.88, 1.01, 4.5], "N26": [3.45, 3.3, 0.99], "N27": [0.91, 2.76, 0.24], "N28": [10.05, 10.53, 7.37], "N29": [9.3, 9.41, 5.38], "N30": [0.41, 9.38, 9.29], "N31": [7.08, 8.58, 10.02], "N32": [9.05, 10.04, 9.87], "N33": [0.37, 3.45, 5.36], "N34": [3.88, 5.75, 7.33], "N35": [4.93, 4.99, 4.56], "N36": [2.87, 6.47, 2.73], "N37": [0.07, 6.18, 4.13], "N38": [4.34, 9.75, 10.13], "N39": [4.14, 2.52, 3.79], "N40": [4.3, 4.11, 8.98], "N41": [4.5, 10.82, 5.25], "N42": [9.05, 2.83, 6.14], "N43": [6.81, 9.15, 4.66], "N44": [0.33, 7.7, 1.61], "O45": [0.87, 5.58, 6.73], "O46": [2.13, 9.99, 6.81], "O47": [8.67, 4.71, 10.08], "O48": [5.34, 8.25, 1.4], "O49": [2.15, 9.01, 3.32], "O50": [10.62, 1.09, 1.84], "O51": [9.45, 7.24, 10.31], "O52": [1.65, 5.37, 0.57], "O53": [4.24, 11.06, 7.78], "O54": [6.55, 0.19, 8.98], "O55": [9.15, 7.69, 3.39], "O56": [7.66, 3.94, 2.01], "O57": [3.64, 3.22, 6.32], "O58": [5.13, 4.85, 2.14], "O59": [8.9, 5.35, 7.1], "O60": [8.79, 10.11, 2.89], "O61": [8.21, 1.54, 2.19], "O62": [2.38, 0.68, 3.57], "O63": [4.5, 1.57, 9.88], "O64": [5.68, 2.27, 1.63], "O65": [7.86, 5.13, 4.17], "O66": [1.39, 3.97, 2.74], "Si67": [9.17, 3.78, 7.54], "Si68": [4.98, 9.83, 1.1], "Si69": [5.76, 7.96, 5.31], "Si70": [3.78, 10.08, 6.59], "Si71": [7.27, 4.25, 9.29], "Si72": [7.35, 10.28, 10.2], "Si73": [10.47, 6.95, 2.75], "Si74": [2.31, 10.43, 2.49], "Si75": [4.16, 0.69, 3.67], "Si76": [7.44, 2.35, 6.53], "Si77": [3.55, 8.22, 9.74], "Si78": [7.74, 6.49, 7.34], "Si79": [1.84, 6.79, 1.35], "Si80": [8.65, 8.37, 9.45], "Si81": [8.77, 5.95, 0.44], "Si82": [2.97, 7.76, 3.92], "Si83": [6.52, 4.7, 1.21], "Si84": [4.6, 3.12, 10.29], "Si85": [6.26, 10.78, 5.0], "Si86": [4.7, 3.4, 5.12], "Si87": [1.82, 3.86, 1.15], "Si88": [3.39, 7.29, 6.86], "Si89": [8.44, 8.99, 4.02], "Si90": [8.8, 4.58, 2.96], "Si91": [10.44, 10.63, 9.03], "Si92": [0.54, 2.77, 9.19], "Si93": [6.69, 1.04, 2.08], "Si94": [9.17, 0.13, 5.87], "Si95": [4.92, 0.19, 9.16], "Si96": [4.42, 5.98, 3.3], "Si97": [4.96, 5.7, 8.7], "Si98": [6.57, 5.06, 5.15], "Si99": [0.39, 1.11, 0.57], "Si100": [9.43, 0.71, 2.86], "Si101": [6.05, 7.44, 0.16], "Si102": [0.29, 4.42, 3.88], "Si103": [0.62, 4.0, 6.96], "Si104": [0.92, 8.96, 0.34], "Si105": [0.73, 6.83, 5.68], "Si106": [1.29, 8.92, 7.8], "Si107": [9.85, 8.82, 6.84], "Si108": [4.48, 3.11, 2.29], "Si109": [10.15, 2.64, 4.91], "Gd110": [3.3, 4.08, 7.65]}}, "gap_in_hse06_ev": 4.63, "gap_in_r2scan_ev": 3.67, "levels": [{"charges": "0/−1", "above_valence_edge_in_hse06_ev": 0.93, "below_conduction_edge_in_hse06_ev": 3.7, "above_valence_edge_in_r2scan_ev": 0.4, "notes_on_hse06": ["Here the spin changes on the atoms beside the Gd, and hardly on the Gd itself."]}], "vertical_levels": [{"from_charge": "0", "to_charge": "−1", "above_valence_edge_in_hse06_ev": 1.94, "below_conduction_edge_in_hse06_ev": 2.69}, {"from_charge": "−1", "to_charge": "0", "above_valence_edge_in_hse06_ev": 0.2, "below_conduction_edge_in_hse06_ev": 4.43}], "states_in_hse06": [{"charge": "0", "unpaired_electrons": 8, "carriers": "on or beside the defect", "lowest_of_the_charges_tried_at_fermi_levels": "below 0.93 eV", "formation_energy_in_r2scan_ev": 2.36, "bonds_of_the_added_Gd": "O at 2.09, N at 2.19, N at 2.22, N at 2.37, O at 2.66, N at 2.98 Å", "atoms_with_most_spin": [{"atom": "Gd110", "spin": 6.99}, {"atom": "N34", "spin": 0.73, "from_the_added_atom_angstrom": 2.4, "bonds": "Si at 1.68, Si at 1.72, Gd at 2.37 Å"}], "unpaired_electrons_tried_in_either_method": [8], "starts": {"HSE06": 3, "r²SCAN": 8}, "largest_force_ev_per_angstrom": 0.017, "relaxed_positions_of_atoms_that_moved_over_0.15_angstrom": {"N5": [6.79, 3.42, 5.4], "N9": [10.62, 3.79, 8.38], "N13": [1.59, 2.92, 7.96], "N17": [4.66, 8.64, 6.46], "N20": [11.02, 1.1, 9.67], "N21": [6.03, 3.97, 10.46], "N22": [9.91, 3.69, 3.66], "N34": [4.29, 6.08, 7.21], "N35": [4.94, 4.84, 4.65], "N40": [4.07, 4.4, 8.95], "N42": [9.21, 2.62, 6.36], "O45": [1.08, 5.44, 6.73], "O57": [4.59, 2.49, 6.27], "O63": [4.47, 1.74, 9.72], "O65": [7.77, 5.45, 3.95], "Si84": [4.43, 3.3, 10.14], "Si86": [5.14, 3.11, 4.92], "Si88": [3.47, 7.5, 6.84], "Si103": [0.52, 3.9, 7.05], "Gd110": [3.27, 3.96, 6.96]}}, {"charge": "−1", "unpaired_electrons": 7, "carriers": "on or beside the defect", "lowest_of_the_charges_tried_at_fermi_levels": "above 0.93 eV", "formation_energy_in_r2scan_ev": 2.76, "correction_included_in_hse06_ev": 0.04, "bonds_of_the_added_Gd": "O at 2.11, N at 2.17, N at 2.25, N at 2.26, O at 2.65, N at 3.06 Å", "atoms_with_most_spin": [{"atom": "Gd110", "spin": 6.99}], "unpaired_electrons_tried_in_either_method": [7], "starts": {"HSE06": 1, "r²SCAN": 9}, "largest_force_ev_per_angstrom": 0.012, "relaxed_positions_of_atoms_that_moved_over_0.15_angstrom": {"N5": [6.79, 3.44, 5.4], "N9": [10.61, 3.78, 8.39], "N13": [1.58, 2.92, 7.97], "N17": [4.65, 8.66, 6.46], "N20": [11.01, 1.11, 9.68], "N22": [9.93, 3.68, 3.65], "N34": [4.29, 6.07, 7.17], "N40": [4.1, 4.36, 8.98], "N42": [9.21, 2.64, 6.36], "O45": [1.04, 5.45, 6.74], "O57": [4.56, 2.55, 6.28], "O63": [4.49, 1.7, 9.77], "O65": [7.8, 5.44, 3.94], "Si84": [4.47, 3.27, 10.15], "Si86": [5.13, 3.15, 4.94], "Si88": [3.51, 7.45, 6.86], "Si98": [6.67, 5.15, 5.07], "Si103": [0.51, 3.89, 7.06], "Gd110": [3.27, 4.05, 7.01]}}]}